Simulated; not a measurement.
{"defect": "interstitial In", "place": "1.0 Å into the amorphous HfO₂ from interface 1, amorphous In₃GaZn₂O₈ under amorphous HfO₂", "stack": "amorphous HfO₂ on amorphous In₃GaZn₂O₈", "series": ["interstitial In in a stack of amorphous HfO₂ on amorphous In₃GaZn₂O₈, by its depth at interface 1, amorphous In₃GaZn₂O₈ under amorphous HfO₂"], "model": "The clean cell has 260 atoms and is 11.0 × 11.0 Å in the plane. It repeats 14 Å of amorphous In₃GaZn₂O₈ and 12 Å of amorphous HfO₂, with no vacuum. The periodic stack has 14 Å of amorphous In₃GaZn₂O₈ and 12 Å of amorphous HfO₂, with two abrupt interfaces and no hydrogen. Both glasses were melted and quenched together, with walls to keep their cations from mixing, on the learned potential NEP89, and then annealed on the learned potential PET-MAD, while a restraint kept the layers from polarising along the normal. This one was chosen from 8 that r²SCAN relaxed, by their energies, gaps, built-in fields and odd coordinations. It was quenched as InGaZnO₄, and In then replaced half of the Ga, evenly in depth and on the sites with more neighbours. r²SCAN aged it by keeping whichever of 812 local disturbances lowered it, and relaxed its atoms and its period at a fixed area. The glass rearranged on that replacement, with atoms moving by up to 2.3 Å, so a site may have other neighbours than in the InGaZnO₄ stack. The disorder of so small a cell leaves a built-in field of about 0.4 V/nm in the amorphous In₃GaZn₂O₈, in r²SCAN. It is one model of many possible local structures.", "method": "Plane-wave PAW DFT in our DFT code, with waves that fade out about a cutoff of 510 eV and end at 561, the one k-point (¼, ¼, ¼) and 0.01 eV of Gaussian smearing. The meta-GGA r²SCAN and the screened hybrid HSE06 each relaxed all the atoms, at a fixed lattice. The learned potential PET-MAD, which knows no charge, relaxed 140 starts near this site and proposed 22 forms. Rough neutral single points, and then the relaxed states' orbitals, suggested which charges could be stable with the Fermi level between about -0.4 and 3.9 eV on HSE06's scale below. No charge past ±4 was tried, nor past ±2 in a cell that differs from the clean one only by an O atom or an added H. r²SCAN relaxed the likeliest forms, and some that were built by rule, with the charge +3, +2, +1 or 0. In each charge that it held, it also relaxed any new form among the lowest two that another learned potential found from those forms and 32 or more distortions. That search had two rounds, whose starts and forms are counted together, repeats included. The second had more and other distortions, and handed up to twice as many forms to r²SCAN. HSE06 relaxed the lowest of them and further starts, with the charge +3, +2 or +1. Each charge's lowest state was then solved again, in every functional, with a free spin and a search for lower electronic states. A charge counts only if it stays at the defect. Its periodic images are removed by this study's own solution of Komsa and Pasquarello's model, with a Gaussian charge and a fitted dipole between layers of calculated permittivity, lined up at the far atoms. As a check, HSE06 relaxed each state again in a cell of twice the area, without that search. A layer's band edges are calculated apart, in the same functional on a k-mesh, and lined up by the potential at its inner atoms. They are the bulk material's, and lack a thin layer's confinement, though a monolayer's are those of the lone sheet. A crystal's have r²SCAN's shift from spin–orbit coupling, which nothing else has, and a glass's lie in the tails of its bands. No energy has vibrations or temperature.", "known_errors": "Against 10 measured levels of dangling bonds at Si and SiC under SiO₂, HSE06 was 0.58 eV off on average (28% of the gap). That failed our check, as it did no better between like cases than predicting no change. On Si its +1/0 levels were on average 0.31 eV too low (28%), and its 0/−1 levels 0.13 eV too high (12%). On SiC those of a C adatom over a second-layer C, which may not be the measured centre, were 2.01 eV too high (62%). Against 46 measured levels of main-group defects in bulk crystals, placed in the middle of such stacks' channels, HSE06 gave a value for 43, and was 0.13 eV off on average (7% of the gap). That missed our marks, but beat predicting no change between like cases. Against 24 measured levels of transition metals placed likewise, HSE06 was 0.18 eV off on average (13% of the gap). That passed our check. Against 9 measured levels in insulators, which are less surely assigned, HSE06 gave a value for 7, and was 0.54 eV off on average (8% of the insulator's calculated gap), mostly too low. That missed our marks, but beat predicting no change between like cases. Against 36 measured valence offsets at insulators, HSE06 was 0.73 eV off on average (36% of their size), mostly too low. That missed our marks, but beat predicting no change between like cases. HSE06's isotropic hyperfine couplings were a median of 22% from 9 measured ones. That missed our marks, but beat predicting no change between like cases. A 4×4 k-mesh moved r²SCAN's formation energies of seven defects by up to 0.03 eV (about 1%) in a stack on Si that is 12 Å wide, and a Si vacancy's by 0.18 eV (about 5%) in one of 11 Å. The search for forms had one round unless the method says two, and it can miss a lower one, above all in a glass. After one round, a harder search put some charge over 0.1 eV lower in r²SCAN in 18 of 70 random defects, by 0.55 eV on average (19% of those formation energies) and up to 1.3. After two, a third round did so in 8 of 50 others, by 0.47 eV on average (23% of those formation energies) and up to 1.0. A state with fewer than two unpaired electrons had our DFT code's light search for lower electronic states, and its standard one lowered none of 180 such states. In 139 defects, VASP's r²SCAN levels on the same structures differed by 0.02 eV on average (0.8% of the first layer's HSE06 gap).", "notes": ["In HSE06 these atoms have left their sites in the clean stack, by up to 1.9 Å: in charge +3, +2 and +1, Zn60. The energies and levels of such a charge include that rearrangement.", "A cell of twice the area moves HSE06's energy of charge +2 by +0.16 eV, so the values aren't converged to better than that.", "In HSE06's charge +3 the atoms that have moved or rebonded reach nearly or right across the cell, so that form may need its own periodic images. ", "The defect may have further levels in its own layer's wider gap, since a charge whose orbital lies in the bands of amorphous In₃GaZn₂O₈ can't be kept on it here.", "In the cell of twice the area, the stack rearranged far from the defect in charge +1, so that gives no check."], "conventions": "Edges, levels and orbitals count from each functional's own valence edge of amorphous In₃GaZn₂O₈, where that layer comes nearest to the defect. A formation energy has the Fermi level there, and exchanges atoms with tetragonal In. A solid element has its r²SCAN structure, a dense k-mesh, and no spin unless it's Cr, Mn, Fe, Co or Ni. A hybrid's energy for a metal is a doubtful zero, as the program often warned there of an unstable state, and its search lowered Co and Ni by 0.1 to 0.3 eV an atom. Atoms keep their numbers in the clean stack. The near atoms' places count from the defect's centre, with z across the layers. Each is at its periodic image nearest that, so a bond may cross the cell's edge. An IAO charge is an atom's charge in our DFT code's intrinsic atomic orbitals. A distortion includes any shift of whole layers against each other, which so small a cell can exaggerate.", "band_edges_eV": {"HSE06": {"amorphous In₃GaZn₂O₈": {"valence": 0.0, "conduction": 2.26}, "amorphous HfO₂": {"valence": -0.43, "conduction": 5.13}}, "HISS": {"amorphous In₃GaZn₂O₈": {"valence": 0.0, "conduction": 3.19}, "amorphous HfO₂": {"valence": -0.47, "conduction": 5.88}}, "TASK": {"amorphous In₃GaZn₂O₈": {"valence": 0.0, "conduction": 2.07}, "amorphous HfO₂": {"valence": -0.6, "conduction": 4.72}}, "r²SCAN": {"amorphous In₃GaZn₂O₈": {"valence": 0.0, "conduction": 1.18}, "amorphous HfO₂": {"valence": -0.52, "conduction": 3.92}}}, "lowest held charges as the Fermi level rises through the gap of amorphous In₃GaZn₂O₈": {"HSE06": ["+3", "+1"], "HISS": ["+3", "+1"], "TASK": ["+3", "+1"], "r²SCAN": ["+3", "+1"]}, "charge_transition_levels": [{"charges": "+3/+2", "eV": {"HSE06": 2.14, "HISS": 2.74, "TASK": 1.13, "r²SCAN": 1.09}, "against amorphous In₃GaZn₂O₈": {"in the gap": ["HSE06", "HISS", "TASK", "r²SCAN"]}, "in_HSE06": {"both_charges_can_be_the_lowest": false, "note": "The two charges differ in their bonds, so the distortion and any relaxation energy include that rebonding, which may have a barrier.", "from the edges of amorphous In₃GaZn₂O₈, eV": {"over_valence": 2.14, "under_conduction": 0.13}, "from the edges of amorphous HfO₂, eV": {"over_valence": 2.56, "under_conduction": 2.99}, "at the fixed atoms of charge +2": {"vertical_level_eV": 0.21, "relaxation_energy_eV": 1.92}}}, {"charges": "+3/+1", "eV": {"HSE06": 1.73, "HISS": 2.28, "TASK": 0.88, "r²SCAN": 0.8}, "against amorphous In₃GaZn₂O₈": {"in the gap": ["HSE06", "HISS", "TASK", "r²SCAN"]}, "in_HSE06": {"both_charges_can_be_the_lowest": true, "note": "The two charges differ in their bonds, so the distortion and any relaxation energy include that rebonding, which may have a barrier.", "from the edges of amorphous In₃GaZn₂O₈, eV": {"over_valence": 1.73, "under_conduction": 0.53}, "from the edges of amorphous HfO₂, eV": {"over_valence": 2.15, "under_conduction": 3.4}}}, {"charges": "+2/+1", "eV": {"HSE06": 1.32, "HISS": 1.82, "TASK": 0.63, "r²SCAN": 0.5}, "against amorphous In₃GaZn₂O₈": {"in the gap": ["HSE06", "HISS", "TASK", "r²SCAN"]}, "in_HSE06": {"both_charges_can_be_the_lowest": false, "note": "The two charges differ in their bonds, so the distortion and any relaxation energy include that rebonding, which may have a barrier.", "from the edges of amorphous In₃GaZn₂O₈, eV": {"over_valence": 1.32, "under_conduction": 0.94}, "from the edges of amorphous HfO₂, eV": {"over_valence": 1.75, "under_conduction": 3.81}, "at the fixed atoms of charge +2": {"vertical_level_eV": 2.45, "relaxation_energy_eV": 1.13}, "at the fixed atoms of charge +1": {"vertical_level_eV": 0.31, "relaxation_energy_eV": 1.01}}}], "U = E(q+1) + E(q−1) − 2E(q), in eV, by q": {"+2": {"HSE06": -0.81, "HISS": -0.92, "TASK": -0.5, "r²SCAN": -0.59}}, "charge_states": [{"charge": "+3", "formation_energy_eV": {"HSE06": -5.41, "HISS": -7.27, "r²SCAN": -2.99}, "in_HSE06": {"net_spin_moment_mu_B": 0, "atoms": [{"atom": "In261", "bonds_angstrom": {"O109": 2.004, "O72": 2.043, "O82": 2.064, "O259": 2.187}, "bond_angles_degrees": [78.7, 84.6, 101.5, 103.4, 121.1, 135.4], "iao_charge": 1.15}, {"atom": "In9", "bonds_angstrom": {"O132": 2.087, "O260": 2.124, "O65": 2.179, "O250": 2.201, "O83": 2.246, "O218": 2.284}, "iao_charge": 1.2, "iao_charge_in_the_clean_stack": 1.18}, {"atom": "O121", "bonds_angstrom": {"Ga19": 1.916, "Zn59": 1.953, "In29": 2.052}, "bond_angles_degrees": [107.3, 109.0, 113.4], "iao_charge": -0.94, "iao_charge_in_the_clean_stack": -0.94}, {"atom": "Ga20", "bonds_angstrom": {"O218": 1.887, "O83": 1.903, "O227": 1.951, "O197": 1.978, "O112": 1.979}, "iao_charge": 1.04, "iao_charge_in_the_clean_stack": 1.03}, {"atom": "O82", "bonds_angstrom": {"In261": 2.064, "Zn58": 2.096, "In15": 2.169, "In21": 2.172}, "bond_angles_degrees": [94.8, 98.3, 99.3, 107.1, 121.3, 138.7], "iao_charge": -0.9, "iao_charge_in_the_clean_stack": -0.92}, {"atom": "In21", "bonds_angstrom": {"O85": 1.997, "O227": 2.024, "O213": 2.132, "O82": 2.172, "O251": 2.275}, "iao_charge": 1.19, "iao_charge_in_the_clean_stack": 1.2}, {"atom": "O237", "bonds_angstrom": {"Hf144": 1.926, "In15": 2.024}, "bond_angles_degrees": [116.7], "iao_charge": -0.79, "iao_charge_in_the_clean_stack": -0.81}, {"atom": "In34", "bonds_angstrom": {"O188": 2.037, "O209": 2.057, "O196": 2.132, "O115": 2.23, "O95": 2.297, "O119": 2.453}, "iao_charge": 1.21, "iao_charge_in_the_clean_stack": 1.19}], "new_bonds_angstrom": {"In21–O251": 2.27, "In34–O119": 2.45, "Zn60–O113": 2.08, "Zn60–O114": 1.94, "O72–In261": 2.04, "O82–In261": 2.06, "O109–In261": 2.0, "O259–In261": 2.19}, "broken_bonds_angstrom": {"In9–O121": 3.14, "Ga20–O82": 3.03, "In21–O237": 2.79, "In34–O114": 3.16, "Zn42–O218": 3.0, "Zn60–O109": 3.78}, "largest_move_of_a_host_atom_angstrom": {"within 5 Å": 1.91, "beyond": 0.61}, "included_correction_for_periodic_images_eV": 0.28, "near_atoms_angstrom": {"In261": [0.18, 0.67, -0.79], "O109": [1.89, 0.81, 0.26], "O72": [-1.52, 1.59, -0.15], "O255": [-0.28, 0.52, 2.24], "O82": [0.73, -0.42, -2.45], "O190": [1.07, -1.89, 2.06], "O213": [-1.89, 0.58, -2.38], "Hf171": [2.76, -0.53, 1.51], "O259": [1.07, 2.22, -2.04], "In21": [-1.19, -1.42, -2.65], "Hf170": [-1.96, 1.75, 1.96], "Hf168": [-0.71, -1.36, 3.02], "O237": [0.76, -2.99, -1.42], "O85": [-2.12, -2.44, -1.21], "O73": [-2.11, -2.22, 1.72], "Zn60": [-0.62, 3.26, -1.15], "O242": [0.7, 3.47, 0.29], "In15": [2.25, -1.97, -2.34], "Hf147": [2.48, 2.84, -0.57], "Zn58": [1.86, 1.03, -3.45], "O227": [-0.53, -2.61, -4.16], "Hf144": [1.16, -4.79, -0.87], "O251": [-3.02, -1.32, -4.0], "O218": [2.26, -1.68, -4.37], "Ga20": [0.61, -1.5, -5.28], "O197": [-0.81, -0.14, -5.47], "O132": [3.4, 1.2, -4.56], "Ga19": [-4.51, -0.11, -3.8], "O250": [4.91, -1.04, -4.06], "O209": [-2.49, 2.63, -5.36], "O95": [-1.76, -4.97, -4.29], "O83": [1.55, -0.5, -6.61], "In9": [3.63, -0.49, -5.76], "In29": [-2.65, -0.67, -6.35], "O112": [0.71, -3.28, -6.14], "O121": [-4.33, 0.3, -5.67], "O196": [0.29, 4.97, -5.59], "Zn59": [-4.25, 2.24, -5.89], "In34": [-1.75, 4.45, -5.96], "O115": [-0.71, 3.04, -7.33], "O260": [3.9, -2.12, -7.09], "O65": [4.0, 0.98, -7.32], "O188": [-3.6, 5.02, -6.6], "O119": [-1.02, -5.1, -7.8]}}, "higher_forms_without_the_electronic_search": {"r²SCAN": [{"eV_higher": 0.22, "net_spin_moment_mu_B": 0, "new_bonds_angstrom": {"In21–O251": 2.16, "Zn58–O218": 2.09, "Zn60–O82": 2.18, "Zn60–O213": 2.23, "O72–In261": 2.31, "O82–In261": 2.19, "O85–In261": 2.38, "O109–In261": 2.14, "O190–In261": 2.33, "O237–In261": 2.3}, "broken_bonds_angstrom": {"In9–O121": 2.75, "Ga20–O82": 3.42, "In21–O237": 3.32, "In30–O197": 3.13, "Zn42–O218": 3.59, "Zn58–O82": 2.62, "Zn60–O109": 2.58}}, {"eV_higher": 0.29, "net_spin_moment_mu_B": 0, "new_bonds_angstrom": {"In5–O260": 2.43, "Zn60–O113": 2.01, "Zn60–O114": 1.98, "O72–In261": 2.09, "O109–In261": 2.0, "Hf144–O195": 2.38, "O213–In261": 2.33, "O242–In261": 2.4, "O255–In261": 2.24, "O259–In261": 2.34}, "broken_bonds_angstrom": {"In5–O195": 3.37, "Zn60–O109": 3.97}}, {"eV_higher": 1.26, "net_spin_moment_mu_B": 0, "new_bonds_angstrom": {"In5–O260": 2.18, "Zn55–O84": 2.05, "Zn55–O229": 2.04, "O63–In261": 2.06, "O82–In261": 2.16, "O109–In261": 2.03, "Hf144–O195": 2.66, "O182–In261": 2.1, "O259–In261": 2.47}, "broken_bonds_angstrom": {"In5–O191": 2.89, "In5–O195": 3.61, "Ga20–O82": 2.71, "Zn55–O63": 3.16, "O109–Hf147": 3.28, "O129–Hf159": 2.97, "Hf170–O229": 3.05, "Hf171–O182": 3.14}}, {"eV_higher": 1.41, "net_spin_moment_mu_B": 0, "new_bonds_angstrom": {"Zn55–O84": 2.05, "Zn55–O229": 2.07, "O63–In261": 2.06, "O82–In261": 2.14, "O109–In261": 2.03, "O182–In261": 2.1, "O259–In261": 2.48}, "broken_bonds_angstrom": {"Ga20–O82": 2.81, "Zn55–O63": 3.16, "O109–Hf147": 3.3, "O129–Hf159": 2.88, "Hf170–O229": 3.04, "Hf171–O182": 3.09}}]}}, {"charge": "+2", "formation_energy_eV": {"HSE06": -3.27, "HISS": -4.53, "r²SCAN": -1.9}, "in_HSE06": {"net_spin_moment_mu_B": 1, "atoms": [{"atom": "In261", "bonds_angstrom": {"O109": 2.019, "O72": 2.111, "O259": 2.297, "O255": 2.373, "In21": 2.929}, "iao_charge": 0.86}, {"atom": "In9", "bonds_angstrom": {"O132": 2.081, "O260": 2.121, "O65": 2.21, "O83": 2.229, "O250": 2.269, "O218": 2.31}, "iao_charge": 1.19, "iao_charge_in_the_clean_stack": 1.18}, {"atom": "O121", "bonds_angstrom": {"Zn59": 1.956, "Ga19": 1.958, "In29": 2.114}, "bond_angles_degrees": [98.8, 105.1, 107.4], "iao_charge": -0.95, "iao_charge_in_the_clean_stack": -0.94}, {"atom": "Ga20", "bonds_angstrom": {"O83": 1.911, "O82": 1.942, "O197": 1.968, "O112": 2.012, "O227": 2.026}, "iao_charge": 1.05, "iao_charge_in_the_clean_stack": 1.03}, {"atom": "O218", "bonds_angstrom": {"In15": 2.091, "Zn42": 2.156, "In5": 2.297, "In9": 2.31}, "bond_angles_degrees": [86.8, 87.9, 90.4, 93.7, 114.6, 151.5], "iao_charge": -0.92, "iao_charge_in_the_clean_stack": -0.91}, {"atom": "In23", "bonds_angstrom": {"O90": 2.026, "O79": 2.086, "O114": 2.096, "O196": 2.125, "O212": 2.258}, "iao_charge": 1.13, "iao_charge_in_the_clean_stack": 1.15}, {"atom": "O259", "bonds_angstrom": {"Zn58": 1.961, "Zn60": 2.059, "Hf147": 2.118, "In261": 2.297}, "bond_angles_degrees": [82.2, 92.8, 95.4, 109.5, 122.0, 143.6], "iao_charge": -1.06, "iao_charge_in_the_clean_stack": -1.06}, {"atom": "In34", "bonds_angstrom": {"O188": 2.029, "O209": 2.061, "O196": 2.14, "O115": 2.214, "O95": 2.271}, "iao_charge": 1.2, "iao_charge_in_the_clean_stack": 1.19}], "new_bonds_angstrom": {"In5–O218": 2.3, "In21–In261": 2.93, "Zn60–O113": 2.26, "Zn60–O114": 1.92, "O72–In261": 2.11, "O109–In261": 2.02, "O255–In261": 2.37, "O259–In261": 2.3}, "broken_bonds_angstrom": {"In9–O121": 2.85, "Ga20–O218": 2.47, "In23–O259": 2.93, "In34–O114": 3.13, "Zn60–O109": 3.76}, "largest_move_of_a_host_atom_angstrom": {"within 5 Å": 1.7, "beyond": 0.63}, "hirshfeld_spins": {"In261": 0.39, "In21": 0.14, "O109": 0.06, "O213": 0.06}, "hyperfine_couplings_MHz": [{"atom": "In261", "isotope": "In-115", "isotropic": 4915.1, "principal_values": [4795.4, 4799.5, 5150.3]}, {"atom": "In21", "isotope": "In-115", "isotropic": 602.0, "principal_values": [557.9, 558.6, 689.4]}, {"atom": "O213", "isotope": "O-17", "isotropic": -44.6, "principal_values": [-65.5, -34.5, -33.9]}, {"atom": "O237", "isotope": "O-17", "isotropic": -38.5, "principal_values": [-52.8, -31.6, -31.2]}], "localised_orbitals": [{"eV": 0.58, "spin": "up", "filling": 1.0, "share_on_the_near_atoms": 0.83, "largest_shares": {"In261": 0.34, "In21": 0.11, "O213": 0.07, "O109": 0.06}}, {"eV": 2.18, "spin": "down", "filling": 0.0, "share_on_the_near_atoms": 0.77, "largest_shares": {"In261": 0.32, "In21": 0.12, "O213": 0.06, "O109": 0.05}}], "included_correction_for_periodic_images_eV": 0.14, "near_atoms_angstrom": {"In261": [0.12, 0.42, -0.25], "O255": [-0.29, 0.5, 2.09], "O109": [2.01, 0.76, 0.37], "O72": [-1.6, 1.64, -0.15], "O259": [0.97, 1.81, -1.86], "In21": [-0.77, -1.49, -2.29], "O190": [1.09, -1.89, 2.07], "O213": [-1.89, 0.42, -2.38], "O237": [0.85, -2.8, -1.53], "Hf171": [2.85, -0.57, 1.57], "Hf170": [-2.01, 1.79, 1.94], "Zn60": [-0.54, 3.04, -1.2], "O242": [0.64, 3.28, 0.36], "Hf168": [-0.71, -1.35, 2.99], "O73": [-2.11, -2.18, 1.67], "O82": [0.96, -0.65, -3.39], "Hf147": [2.4, 2.73, -0.59], "In15": [2.47, -1.97, -2.57], "Zn58": [1.86, 1.13, -3.46], "O114": [-1.03, 3.45, -3.01], "O227": [-0.75, -2.57, -4.07], "O79": [0.56, 2.0, -4.76], "Ga20": [0.48, -1.36, -5.13], "In23": [0.8, 3.89, -3.92], "O197": [-0.9, -0.05, -5.6], "O218": [2.72, -2.27, -4.62], "O132": [3.43, 1.2, -4.57], "Ga19": [-4.58, -0.08, -3.86], "O212": [1.05, -4.98, -3.21], "O90": [2.81, 3.69, -4.14], "O250": [4.85, -1.03, -3.88], "O209": [-2.52, 2.59, -5.26], "O83": [1.56, -0.48, -6.44], "O95": [-1.81, -4.99, -4.26], "O112": [0.6, -3.15, -6.04], "In9": [3.68, -0.5, -5.75], "In29": [-2.8, -0.64, -6.33], "In5": [4.86, -3.03, -4.27], "O121": [-4.59, 0.34, -5.78], "O196": [0.23, 5.06, -5.6], "In34": [-1.79, 4.42, -5.88], "Zn59": [-4.27, 2.26, -5.89], "Zn42": [2.66, -3.53, -6.38], "O115": [-0.75, 3.08, -7.31], "O65": [3.94, 1.01, -7.34], "O260": [3.95, -2.1, -7.11], "O188": [-3.58, 4.98, -6.65]}}, "change of HSE06's formation energy in a cell of twice the area, eV": 0.16, "higher_forms_without_the_electronic_search": {"HSE06": [{"eV_higher": 0.04, "net_spin_moment_mu_B": 1, "new_bonds_angstrom": {"In21–In261": 2.95, "Zn60–O114": 1.93, "O72–In261": 2.12, "O109–In261": 2.02, "O255–In261": 2.16}, "broken_bonds_angstrom": {"In9–O121": 2.82, "In34–O114": 3.09, "Zn60–O109": 3.54}}], "r²SCAN": [{"eV_higher": 0.15, "net_spin_moment_mu_B": 1, "new_bonds_angstrom": {"In21–In261": 2.8, "Zn60–O113": 2.1, "Zn60–O114": 2.0, "O72–In261": 2.16, "O82–In261": 2.27, "O109–In261": 2.05, "O259–In261": 2.34}, "broken_bonds_angstrom": {"In9–O121": 2.78, "Ga20–O82": 2.87, "In34–O114": 2.9, "Zn42–O218": 2.6, "Zn60–O109": 3.76}}, {"eV_higher": 0.82, "net_spin_moment_mu_B": 1, "new_bonds_angstrom": {"In21–O251": 2.3, "In21–In261": 2.93, "O109–In261": 2.09, "O190–In261": 2.35, "O237–In261": 2.26}, "broken_bonds_angstrom": {"In9–O121": 2.77, "Ga20–O82": 2.94, "In21–O237": 2.97, "Zn42–O218": 2.67, "Zn60–O109": 2.89}}, {"eV_higher": 1.71, "net_spin_moment_mu_B": 1, "new_bonds_angstrom": {"In5–O260": 2.21, "In15–In261": 2.76, "Zn55–O84": 2.03, "Zn55–O229": 2.08, "Zn58–In261": 2.69, "O63–In261": 2.08, "O109–In261": 2.08, "Hf144–O195": 2.67, "O182–In261": 2.24, "O259–In261": 2.46}, "broken_bonds_angstrom": {"In5–O191": 2.88, "In5–O195": 3.47, "In23–O259": 2.54, "Zn55–O63": 3.36, "O109–Hf147": 3.17, "Hf170–O229": 2.93}}]}}, {"charge": "+1", "formation_energy_eV": {"HSE06": -1.95, "HISS": -2.71, "r²SCAN": -1.4}, "in_HSE06": {"net_spin_moment_mu_B": 0, "atoms": [{"atom": "In261", "bonds_angstrom": {"O109": 2.081, "O72": 2.233, "O255": 2.234, "In21": 2.702}, "bond_angles_degrees": [77.9, 84.3, 99.0, 112.8, 124.4, 148.6], "iao_charge": 0.62}, {"atom": "In9", "bonds_angstrom": {"O132": 2.075, "O260": 2.124, "O65": 2.211, "O83": 2.234, "O250": 2.294, "O218": 2.303}, "iao_charge": 1.18, "iao_charge_in_the_clean_stack": 1.18}, {"atom": "O121", "bonds_angstrom": {"Zn59": 1.957, "Ga19": 1.97, "In29": 2.125}, "bond_angles_degrees": [98.1, 103.3, 107.0], "iao_charge": -0.95, "iao_charge_in_the_clean_stack": -0.94}, {"atom": "Ga20", "bonds_angstrom": {"O83": 1.93, "O82": 1.933, "O197": 1.96, "O227": 2.009, "O112": 2.017}, "iao_charge": 1.05, "iao_charge_in_the_clean_stack": 1.03}, {"atom": "O218", "bonds_angstrom": {"In15": 2.096, "Zn42": 2.13, "In5": 2.288, "In9": 2.303}, "bond_angles_degrees": [87.2, 88.9, 90.2, 94.5, 114.2, 151.2], "iao_charge": -0.92, "iao_charge_in_the_clean_stack": -0.91}, {"atom": "In34", "bonds_angstrom": {"O188": 2.038, "O209": 2.059, "O196": 2.12, "O115": 2.238, "O95": 2.269}, "iao_charge": 1.2, "iao_charge_in_the_clean_stack": 1.19}, {"atom": "O114", "bonds_angstrom": {"Zn60": 1.945, "Zn51": 1.961, "In23": 2.134, "In33": 2.26}, "bond_angles_degrees": [94.6, 97.9, 99.1, 100.6, 105.1, 149.9], "iao_charge": -1.09, "iao_charge_in_the_clean_stack": -0.96}, {"atom": "Zn60", "bonds_angstrom": {"O114": 1.945, "O72": 1.968, "O242": 1.974, "O259": 1.997}, "bond_angles_degrees": [85.8, 87.3, 94.1, 122.9, 124.1, 137.8], "iao_charge": 1.51, "iao_charge_in_the_clean_stack": 1.52}], "new_bonds_angstrom": {"In5–O218": 2.29, "In21–In261": 2.7, "Zn60–O114": 1.95, "O72–In261": 2.23, "O109–In261": 2.08, "O255–In261": 2.23}, "broken_bonds_angstrom": {"In9–O121": 2.8, "Ga20–O218": 2.51, "In34–O114": 3.1, "Zn60–O109": 3.48}, "largest_move_of_a_host_atom_angstrom": {"within 5 Å": 1.47, "beyond": 0.56}, "localised_orbitals": [{"eV": 0.7, "spin": "both", "filling": 1.0, "share_on_the_near_atoms": 0.81, "largest_shares": {"In261": 0.32, "In21": 0.12, "O85": 0.07, "O109": 0.07}}], "included_correction_for_periodic_images_eV": 0.02, "near_atoms_angstrom": {"In261": [0.0, 0.0, 0.0], "O109": [1.89, 0.81, 0.31], "O72": [-1.6, 1.55, -0.1], "O255": [-0.32, 0.49, 2.16], "In21": [-0.7, -1.47, -2.16], "O190": [1.06, -1.85, 2.07], "Zn60": [-0.53, 2.77, -1.23], "O213": [-1.95, 0.49, -2.42], "Hf171": [2.85, -0.5, 1.5], "O259": [1.14, 2.2, -2.15], "Hf170": [-2.02, 1.8, 1.93], "O237": [0.96, -2.86, -1.56], "Hf168": [-0.75, -1.38, 3.03], "O242": [0.61, 3.38, 0.26], "O73": [-2.11, -2.2, 1.66], "O82": [1.01, -0.63, -3.39], "Hf147": [2.39, 2.74, -0.61], "In15": [2.52, -1.95, -2.58], "In33": [-1.37, 1.47, -4.08], "O114": [-1.1, 3.42, -2.97], "O227": [-0.71, -2.56, -4.0], "Ga20": [0.47, -1.37, -5.1], "In23": [0.83, 3.82, -3.78], "O197": [-0.9, -0.07, -5.62], "O218": [2.77, -2.27, -4.63], "O132": [3.46, 1.22, -4.61], "Zn51": [-1.79, 5.18, -2.43], "Ga19": [-4.59, -0.05, -3.87], "O250": [4.84, -1.0, -3.85], "O209": [-2.52, 2.55, -5.34], "O83": [1.56, -0.49, -6.43], "O95": [-1.8, -4.99, -4.23], "O112": [0.61, -3.17, -6.0], "In9": [3.69, -0.49, -5.76], "In29": [-2.81, -0.66, -6.33], "In5": [4.9, -3.0, -4.27], "O121": [-4.63, 0.32, -5.81], "O196": [0.25, 5.02, -5.54], "In34": [-1.76, 4.4, -5.83], "Zn59": [-4.29, 2.25, -5.9], "Zn42": [2.67, -3.52, -6.35], "O115": [-0.74, 3.09, -7.33], "O65": [3.93, 1.01, -7.37], "O260": [3.96, -2.1, -7.12], "O188": [-3.55, 4.98, -6.64]}}, "higher_forms_without_the_electronic_search": {"r²SCAN": [{"eV_higher": 1.97, "net_spin_moment_mu_B": 0, "new_bonds_angstrom": {"In5–O260": 2.22, "In15–In261": 2.6, "Zn55–O84": 2.04, "Zn55–O229": 2.12, "Zn55–In261": 2.79, "Zn58–In261": 2.62, "O63–In261": 2.08, "O109–In261": 2.12, "Hf144–O195": 2.56, "O182–In261": 2.39}, "broken_bonds_angstrom": {"In5–O191": 2.76, "In5–O195": 3.59, "In15–O82": 2.64, "In15–O182": 2.69, "Zn55–O63": 3.32, "O109–Hf147": 2.87, "Hf170–O229": 2.88}}]}}], "charges_tried_and_not_held": {"r²SCAN": {"0": "an electron lay in the stack's own empty states, wholly or in part"}}, "agreement_of_the_functionals": {"formation_energies_of_one_sign": "3 of 3"}, "run_times": ["r²SCAN relaxation in our DFT code, 15 runs (260 to 261 atoms): 135 to 1,049 s each on 16 vCPUs (AMD EPYC, Intel Xeon, Intel Xeon Platinum 8259CL).", "search of the defect's forms with the learned potential PET-MAD, 2 runs (261 atoms): 749 to 926 s each on 16 vCPUs (AMD EPYC).", "r²SCAN single point with a search for lower states in our DFT code, 4 runs (260 to 261 atoms): 177 to 720 s each on 32 vCPUs (AMD EPYC, Intel Xeon).", "r²SCAN rough single points on the proposed forms in our DFT code, 6 runs (261 atoms): 128 to 261 s each on 16 vCPUs (AMD EPYC, Intel Xeon).", "relaxations with a learned potential, and not DFT, 6 runs (261 atoms): 10 to 21 s each on one shared H100.", "r²SCAN relaxation in our DFT code, 8 runs (260 to 261 atoms): 17 to 37 s each on one H100.", "HSE06 relaxation in our DFT code (260 atoms): 35 s on one H200.", "HSE06 single point with a search for lower states in our DFT code (260 atoms): 1,199 s on 32 vCPUs (AMD EPYC).", "HSE06 relaxation in our DFT code, 8 runs (261 to 521 atoms): 29 to 171 s each on one H100.", "HSE06 single point with a search for lower states in our DFT code, 6 runs (261 atoms): 63 to 161 s each on one H100.", "HISS single point with a search for lower states in our DFT code, 3 runs (261 atoms): 88 to 130 s each on one H100.", "HISS single point with a search for lower states in our DFT code (260 atoms): 1,479 s on 32 vCPUs (AMD EPYC).", "TASK single point with a search for lower states in our DFT code, 3 runs (261 atoms): 21 to 30 s each on one H100.", "TASK single point with a search for lower states in our DFT code (260 atoms): 177 s on 32 vCPUs (AMD EPYC)."]}